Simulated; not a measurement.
{"property": "migration barrier of a dopant or an impurity", "host": "SnO", "host_structure": "tetragonal", "guest": "S", "defect": "interstitial S", "charge": 0, "unpaired_electrons": 0, "choice_of_charge": "A rough first look in r²SCAN tried the charges +2, 0 and −2, and set aside +2, for which it had no lowest form that held its carriers. This one was taken as the lowest of the rest over part of the gap. It needn't be the stable one at a given Fermi level.", "definition": "The highest point of the lowest path that was found on which the guest can travel without end in at least one direction, counted from the defect's lowest form (a form is a relaxed local minimum), at a fixed charge and spin. As for diffusion in equilibrium, the path needn't pass through that form, though a guest that starts there has to get out of it first. The guest may take a host atom's site while that atom stays beside it (within 3.3 Å for the lowest form, unless the path has a lower one, and about 4.7 Å on the way, or 0.3 Å more in the larger cell). It leaves out the energy to form the defect, and any trapping at others.", "method": "Plane-wave PAW DFT in our DFT code, on the host's r²SCAN lattice, with the supercell fixed and all atoms free. Forms were relaxed from many starts and joined by climbing-image elastic bands, in r²SCAN at 420 eV, in 64 sites with one mean-value k-point. The search then went on from its low forms and hops in 216 sites with one mean-value k-point. In all it took 80 relaxations and 64 bands in r²SCAN. r²SCAN's barrier is from single points on the deciding structures, at 520 eV with 2×2×2 k-points. HSE06's adds to each of those the change from r²SCAN to HSE06 in the 64-site cell, where both relaxed the forms and the bands. HSE06 had no search of its own. The barrier has no spin polarisation. Single points at 420 eV, with the searches' k-points, then tested the lowest form and the highest saddle against r²SCAN's triplet and, if that lay under 2.5 eV above, against a start with opposite spins. Warnings about magnetism can come from those. There is no zero-point, thermal, spin–orbit or added dispersion term.", "known_errors": "Against measured barriers of interstitials, r²SCAN missed 13 in covalent semiconductors, mostly silicon, by 0.11 eV on average (at worst 0.75 too low); 5 of H, Li and He in TiO₂, SnO₂ and In₂O₃ by 0.42 eV on average (at worst 1.15 too low); and 10 loosely measured ones, most in nitrides, by 0.43 eV on average (at worst 1.15 too low). HSE06 did about as well. None was of a halogen or in HfO₂, ZrO₂ or Al₂O₃, and a measured barrier can include trapping or be along a harder direction. The search can miss a lower form or path. A second one, with other random starts and twice the effort, moved 3 of 97 barriers by over 0.1 eV. VASP, on the same structures, came within 0.02 eV of 18 r²SCAN barriers of closed-shell defects in hosts with a gap, on average, and 0.11 at worst.", "migration_barrier_eV": {"r2SCAN": 1.06, "HSE06": 1.18}, "r2SCAN_barrier_is_for_travel": "within the (0 0 1) plane", "directions": {"about": "These are r²SCAN's as relaxed, and those by extent count from form A. Directions and planes are in the conventional cell, and stand for their equivalents, which together may span more dimensions than one path does. All but the lowest had a lighter search, and so are upper bounds.", "r2SCAN_barriers_by_extent_of_travel_eV": {"within the (0 0 1) plane": 1.06, "in all three dimensions": 2.84}}, "path": {"about": "Structures and energies here are r²SCAN's as relaxed, before the final single points, and energies count from form A. A letter stands for all of a form's copies by symmetry, and a hop may be taken either way. Up to five of the lowest forms are listed, with those on the path. Other atoms than those named may lie well off their sites.", "forms": {"A": {"r2SCAN_energy_eV": 0.0, "is": "S between the sites. Nearest to the guest are 1 Sn at 2.28 Å."}, "B": {"r2SCAN_energy_eV": 0.96, "is": "S on a site of O, with a displaced O atom 3.1 Å from it. Nearest to the guest are 4 Sn at 2.54 to 2.61 Å and 5 O at 2.96 to 3.13 Å."}, "C": {"r2SCAN_energy_eV": 1.16, "is": "S on a site of O, with a displaced O atom 3.1 Å from it. Nearest to the guest are 4 Sn at 2.53 to 2.57 Å and 5 O at 2.87 to 3.09 Å."}, "D": {"r2SCAN_energy_eV": 2.68, "is": "S between the sites. Nearest to the guest are 2 O at 1.88 Å."}}, "hops": [{"hop": 1, "between": ["A", "A"], "largest_moves": "S by 2.7 Å", "r2SCAN_energies_along_it_eV": [0.0, 0.09, 0.56, 1.06, 0.57, 0.09, 0.0], "is_the_highest": true}], "a_sequence_of_hops_that_repeats": [1], "at_the_highest_saddle": "Nearest to the guest are 2 Sn at 2.43 Å."}, "r2SCAN_as_relaxed_by_sites_in_the_supercell_eV": {"64": 1.11, "216": 1.06, "64, for the larger cell's form and saddle": 1.11}, "structures": {"about": "The cells are the host's r²SCAN ones. The atoms are those within 4.5 Å of the guest, in Å from it, as r²SCAN relaxed them. The saddle needn't lie beside the lowest form.", "space_group": "P4/nmm (129)", "conventional_cell_ang": [[3.808, 0.0, 0.0], [0.0, 3.808, 0.0], [0.0, 0.0, 4.94]], "supercell_ang": [[-11.423, 11.423, 0.0], [-11.423, -11.423, 0.0], [11.423, 0.0, 14.819]], "lowest_form": ["S 0.00 0.00 0.00", "Sn 0.00 0.00 2.28", "Sn 1.92 1.92 -1.16", "Sn -1.93 1.92 -1.16", "Sn 1.92 -1.92 -1.16", "Sn -1.92 -1.93 -1.16", "O -0.01 1.94 -2.32", "O 1.94 0.00 -2.32", "O -1.95 -0.01 -2.32", "O 0.00 -1.95 -2.33", "Sn 0.00 0.00 -3.43", "O 1.92 0.00 2.98", "O -0.01 1.92 2.98", "O -1.93 -0.01 2.98", "O 0.00 -1.93 2.98", "Sn -0.01 3.77 1.61", "Sn 3.77 0.00 1.61", "Sn -3.77 -0.01 1.61", "Sn 0.00 -3.78 1.61"], "highest_saddle": ["S 0.00 0.00 0.00", "Sn 1.09 1.09 -1.88", "Sn -1.09 -1.10 1.88", "O -1.08 0.87 2.79", "O 0.87 -1.08 2.79", "O -0.87 1.08 -2.79", "O 1.08 -0.87 -2.79", "Sn -2.74 1.01 -1.42", "Sn 2.74 -1.01 1.42", "Sn -1.01 2.74 1.42", "Sn 1.01 -2.74 -1.42", "O 2.76 0.87 2.57", "O -2.77 -0.87 -2.57", "O 0.87 2.77 2.57", "O -0.87 -2.77 -2.57", "Sn 0.92 0.92 3.80", "Sn -0.93 -0.93 -3.80", "Sn 2.75 2.75 1.35", "Sn -2.75 -2.75 -1.35", "O 1.05 2.99 -2.84", "O -2.99 -1.05 2.84", "O 2.98 1.05 -2.84", "O -1.05 -2.99 2.84"]}, "warnings_in_any_run_including_those_set_aside": {"cutoff_below_recommended": "The cutoff of 420 eV is below the recommended 500 eV.", "lost_moment": "An atom or the cell lost its initial magnetic moment.", "neb_end_point": "The last end point has a residual force of 0.0625 eV/Å, so the barrier from this end point is underestimated.", "barrier_in_doubt": "The path is highest at an end point, so it has no barrier, to the accuracy of force_tolerance.", "gap_may_close": "The band gap may be spurious or overestimated because this calculation uses exact exchange with too few k-points."}, "run_times": ["a first look at one charge, with several r²SCAN relaxations side by side, in our DFT code (65 atoms): 236 s on 16 vCPUs (AMD EPYC).", "a stretch of the search, which is many r²SCAN relaxations and elastic bands, in our DFT code, 3 runs (65 to 217 atoms): 1,671 to 6,359 s each on 16 vCPUs (AMD EPYC).", "r²SCAN single point, in our DFT code, 2 runs (65 atoms): 17 to 19 s each on 16 vCPUs (AMD EPYC).", "r²SCAN single point, at the higher cutoff and on the finer mesh, in our DFT code, 2 runs (217 atoms): 392 to 435 s each on 16 vCPUs (AMD EPYC).", "relaxations in r²SCAN and then in HSE06, in our DFT code (65 atoms): 91 s on 16 vCPUs (AMD EPYC).", "elastic bands in r²SCAN and then in HSE06, with their ends' relaxations, in our DFT code (65 atoms): 484 s on 16 vCPUs (AMD EPYC).", "HSE06 single point, in our DFT code (65 atoms): 59 s on 16 vCPUs (AMD EPYC).", "r²SCAN single points that test a closed shell against spin-polarised states, in our DFT code (217 atoms): 712 s on 16 vCPUs (AMD EPYC).", "r²SCAN and HSE06 single points that test a closed shell against spin-polarised states, in our DFT code, 2 runs (65 atoms): 370 to 434 s each on 16 vCPUs (AMD EPYC)."]}